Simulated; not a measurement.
{"formula": "SrAg5In", "space_group": "I-4m2", "property": "orbital make-up of the electronic states", "method": {"name": "r²SCAN, with Löwdin's projections of the states", "program": "our DFT code", "known_error": "In our tests on 61 crystals, our DFT code and VASP agreed within 0.05 eV on a centre and 1 point on a share nine times in ten, but another choice of orbitals often changes a share by 10 to 60% of itself, and typically moves a centre by 0.1 eV, or by 0.3 for an early metal's d and 0.7 for a metal's p."}, "notes": ["Our DFT code projects the states on free atoms' orbitals, made orthogonal by Löwdin's method, and our own script averages over energy, so counts and shares are approximate.", "A shell's centre is the mean energy of the middle 80% of its filled states, over all its element's atoms, and its marks are the means around their 10% and 90% points. Its count includes its share of the bonds, so a formally empty shell has one too.", "Energies are from the Fermi level, and states are counted down to −12 eV, or −17 for In 5s and In 5p. A shell may have gaps between its marks, so its centre is a mean and needn't be a level. Weight in a distant band can pull a mark far out, and the centre too.", "Densities of states are of both spins, and are converged to about 5%, except beside narrow peaks and in dips. Those at the Fermi level are averaged over about 0.1 eV, so beside a steep edge they take in its tail.", "The rest of the states lies in shells that aren't named, such as most elements' outer s, or in no orbital, as between the atoms. Most metals' empty p shells aren't projected on, so their neighbours' counts and shares take in part of that weight.", "The empty d shell of Sr is projected on for the shares, and not for the counts.", "The d shell of Sr is wide enough to take in part of the neighbours' states, so its weight at the Fermi level can be too high.", "These states are calculated without spin–orbit coupling, which would split In 5p."], "structure": {"cell": {"a": 7.27, "c": 5.556}, "sites": [["Sr", "2a", 0, 0, 0], ["Ag", "2c", 0, 0.5, 0.25], ["Ag", "8g", 0.3083, 0.3083, 0], ["In", "2d", 0, 0.5, 0.75]], "relaxed_in": "r²SCAN", "starting_structure": "a calculated one, made by putting other elements into a structure from the Materials Project or the Crystallography Open Database and relaxing it with the learned potential PET-OMat"}, "values": {"filled_shells": {"Ag 4d": {"electrons_per_atom": 9.9, "centre_eV": -4.98, "lower_mark_eV": -5.9, "upper_mark_eV": -3.9}, "In 5s": {"electrons_per_atom": 1.4, "centre_eV": -5.98, "lower_mark_eV": -8.0, "upper_mark_eV": -1.4}, "In 5p": {"electrons_per_atom": 2.8, "centre_eV": -2.93, "lower_mark_eV": -5.9, "upper_mark_eV": -0.6}}, "states_at_the_fermi_level_per_eV_per_atom": 0.36, "mean_states_per_eV_per_atom_in_ranges_from_the_fermi_level": {"−1.5 to 0 eV": 0.3, "−0.3 to 0 eV": 0.42, "0 to 0.3 eV": 0.31, "0 to 1.5 eV": 0.35}, "shares_at_the_fermi_level_percent": {"Sr 4d": 27, "In 5p": 21, "Ag 4d": 8, "In 5s": 4, "the rest": 39}, "states_at_the_fermi_level_per_eV_per_atom_of_its_element": {"Sr 4d": 0.7, "Ag 4d": 0.043, "In 5s": 0.095, "In 5p": 0.54}}, "ground_state": {"method": "r²SCAN", "program": "our DFT code", "energy_above_hull_meV_per_atom": 9, "magnetic_order": "none"}, "notes_on_the_results": {"notes": ["Within 1.5 eV of the Fermi level the density of states, per eV and atom and averaged over about 0.1 eV, is highest (0.45) at +0.55 eV. Within 1.5 eV of the Fermi level it is lowest (0.23) at the upper end of that range.", "The remaining notes are on the crystal's structure and ground state.", "Another structure of this formula, one from Alexandria in space group Pnma, lies 9 meV per atom below the crystal."]}, "run_times": {"this_property": ["Our DFT code, r²SCAN single point with density of states, 2 runs (7 atoms, 8×8×8 k-mesh, 15×15×15 k-mesh for the density of states): 30 to 32 s each on 16 vCPUs (AMD EPYC).", "Of these, the runs added for the analysis of the shells (methods run: r²SCAN) used 8.0 vCPU-minutes.", "Of these, the runs added for the analysis of the Fermi level (methods run: r²SCAN) used 8.5 vCPU-minutes.", "A calculation may also rest on runs that weren't added for it."]}}